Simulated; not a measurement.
{"formula": "Nb3Rh2In3", "space_group": "P-62m", "property": "relaxed structure and formation energy", "method": {"name": "r²SCAN", "program": "dft", "known_error": "On alloys and other crystals with few anions or none in our tests, it missed measured formation enthalpies by 0.05 eV per atom and volumes by 1.5% on average. Its competing phases and elements may have used any of our builds. Put on one zero, their energies agreed within 0.13 meV per atom in nine of ten, but about one magnetic run in fifty ended in another state."}, "notes": ["A learned potential took the relaxation's first steps, and DFT finished it. No distortion of lower symmetry was looked for, except any that an order of spins or orbitals brings, so the crystal may be unstable against one.", "The hull is built from a list of measured and predicted phases of these elements, in the same method. Most of those were relaxed by a learned potential and then loosely by DFT, which in a few left the potential's cell as it was.", "In our tests the cohesive energies of 22 transition metals missed by 0.4 eV per atom on average, and a compound carries its elements' errors in proportion.", "The states at the Fermi level are averaged over about 0.1 eV.", "The formation energy is relative to bcc Nb, fcc Rh and tetragonal In.", "Our list of phases has no other structure of this formula, so none was compared."], "structure": {"cell": {"a": 7.543, "c": 2.955}, "sites": [["Nb", "3f", 0.4001, 0, 0], ["Rh", "2d", "1/3", "2/3", 0.5], ["In", "3g", 0.7592, 0, 0.5]], "relaxed_in": "r²SCAN", "before_relaxation": {"source": "a calculated one from the Alexandria database", "space_group": "P-62m", "cell": {"a": 7.605, "c": 2.97}, "sites": [["Nb", "3f", 0.3976, 0, 0], ["Rh", "2d", "1/3", "2/3", 0.5], ["In", "3g", 0.7582, 0, 0.5]]}}, "values": {"formation_energy_eV_per_atom": -0.278, "energy_above_hull_meV_per_atom": 76, "cohesive_energy_eV_per_atom": 4.95, "band_gap_eV": 0.0, "states_at_fermi_level_per_eV_per_atom": 0.42, "unenhanced_sommerfeld_coefficient_mJ_per_K2_per_mol_of_atoms": 1.0, "density_g_per_cm3": 9.45, "volume_Å3_per_atom": 18.2, "magnetic_order": "none", "dimensions_of_bonding": 3, "is_polar": false, "nearest_neighbours_Å": {"Nb–Rh": 2.74, "Rh–In": 2.93}, "neighbours": {"Nb": "4 Rh at 2.74 Å, 2 Nb at 2.96 Å and 6 In (4 at 3.02 and 2 at 3.09 Å)", "Rh": "6 Nb at 2.74 Å, 3 In at 2.93 Å and 2 Rh at 2.96 Å", "In": "2 Rh at 2.93 Å, 4 In (2 at 2.96 and 2 at 3.15 Å) and 6 Nb (4 at 3.02 and 2 at 3.09 Å)"}, "lowest_mixture_of_other_formulas": [{"formula": "RhIn3", "space_group": "P4_2/mnm", "share_of_atoms": 0.5, "formation_energy_eV_per_atom": -0.392, "structure_is_from": "the Materials Project"}, {"formula": "Nb3Rh", "space_group": "Pm-3n", "share_of_atoms": 0.5, "formation_energy_eV_per_atom": -0.315, "structure_is_from": "the Materials Project"}], "energy_above_that_mixture_meV_per_atom": 76}, "notes_on_the_results": {"notes": ["No lower state came from starting with parallel or opposed spins."]}, "run_times": {"relaxation_and_ground_state": ["The learned potential PET-MAD, first guess at the structure, which DFT may not use (8 atoms): 8 s on 4 vCPUs (AMD EPYC).", "r²SCAN single point, 9 runs: from 10 s (8 atoms, 432 k-points, light settings) to 33 s (8 atoms, 300 k-points, spin-polarised, light settings) on 4 vCPUs (Intel Xeon), summing to 2.8 min.", "r²SCAN single point, 3 runs (16 atoms, spin-polarised, light settings): from 18 s (150 k-points) to 24 s (216 k-points) on 16 vCPUs (AMD EPYC), summing to 63 s.", "r²SCAN relaxation (8 atoms, 325 k-points, 6 steps): 30 s on 4 vCPUs (Intel Xeon).", "r²SCAN single point with band energies (8 atoms, 351 k-points, bands at 156 k-points): 31 s on 4 vCPUs (Intel Xeon).", "Together these used 33 vCPU-minutes."]}}